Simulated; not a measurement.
{"film": "amorphous In–Ga oxide (In:Ga = 1:1)", "defect": "an oxygen vacancy", "method": "Plane-wave PAW DFT in VASP 6.6.1, with the potentials In_d, Ga_d_GW, Zn, O and H, at 450 eV, in a periodic amorphous cell of about 72 metal atoms, made self-consistent at the one k-point (¼, ¼, ¼). Each run begins with a rough one in PBEsol, which in a charged cell gives a BRMIX warning, as it starts from neutral atoms. Every run is a single point at a structure that r²SCAN relaxed in our DFT code, in a cell that a learned potential had quenched. A defect's structure is a minimum from a search about one site. It needn't be the lowest there, nor its charge the stable one. The cell has one defect for about 100 O, and a uniform background cancels any charge. Its O are matched to the perfect film's by the least movement, which also names any vacant site, and a distance from the defect is from the nearest of that site and its H. r²SCAN and LAK are meta-GGAs, and HSE06 is a screened hybrid. A quadrupole coupling, as NMR sees it, is C_Q = eQV_zz/h, where V_zz is the largest principal value in size of the electric field gradient at the nucleus, with the atoms at rest and no spin. η is that tensor's asymmetry, from 0 to 1, and near 1 the sign of C_Q means little. Q is 2.85783 for ²H, −25.58 for ¹⁷O, 772 for ¹¹⁵In, 107 for ⁷¹Ga and 122 for ⁶⁷Zn, in mb (Pyykkö, Mol. Phys. 116, 1328, 2018), the last good to 8%. The cores are frozen, so their polarisation is left out. The atoms described are any H, any hydroxyl's O, the nearest metal to any H on metal and, where electrons are trapped, the nearby metal or pair of metals whose spheres gain most s electrons in r²SCAN. Beside an H, those must also match the metals that hold the electrons in our DFT code. If that leaves no O or no metal, the most changed one is added, which is that within 4 Å whose 1s level the defect moves most, up or down. In, Ga and Zn count as bonded to O within 2.65, 2.35 and 2.5 Å, and to H within 2.45, 2.2 and 2.25, and H to O within 1.3.", "film's_making": "The film is modelled by 8 cubic, periodic and stoichiometric cells of 180 atoms, with no surface and no hydrogen of their own. A learned potential cooled each from a melt, at 10 K/ps from 1,900 to 700 K, at no pressure. r²SCAN relaxed the cells to zero pressure, though a cube keeps a shear stress of about 1 GPa, and aged them: it put a vacancy (neutral, and +2) or a proton at each O, or a hydride beside each metal atom, relaxed, undid that and relaxed again, and kept any form that was over 0.04 eV lower with no O–O or metal–metal bond. A wider search can still find lower ones. A sputtered or ALD film isn't made so, and its structure may differ.", "known_errors": "Against PySCF's r²SCAN with all electrons in 11 small molecules, the gradients at In, Ga and Zn were on average 10 to 12% too small with the usual potentials, and 2 to 4% with semicore ones, which free the next s and p shells. With either they were about 4% too small at O, and 3% too large at H. In four cells of amorphous InGaZnO₄, semicore potentials raised In's by 10%, Ga's by 9% and Zn's by 4%. No value here is corrected for that. In five defects' cells with the usual potentials, a cutoff of 600 eV or four k-points moved an element's in r²SCAN by under 1% on average. No larger cell was tried, and no second code has repeated a film.", "lab_check": "Against seven measured couplings of Zn, Ga and O in crystalline oxides and hydroxides, r²SCAN's median miss was 20%, which misses our bar of 15%, LAK's 20% and HSE06's 18%. r²SCAN's were 20 to 26% too small at three Ga, 43% at the one Zn, and up to 17% too large at three O. With semicore potentials, which we tried afterwards, its median miss was 18%. We found none at In or H, or in a film.", "series": "Quadrupole couplings: oxygen vacancies in amorphous In–Ga oxide (In:Ga = 1:1)", "cell": {"name": "cell 4, site 163", "atoms_with_no_defect": "In36 Ga36 O108", "side_Å": 13.31, "film's_density_g/cm³": 6.02}, "charge": "+2", "metals_about_the_vacant_site_in_the_perfect_film": "In3", "atoms_within_4_Å_of_the_defect_or_described_below,_by_their_numbers_in_this_cell,_xyz_in_Å": "the vacant site: 0.00 0.00 0.00; O 163: -0.84 -1.43 -0.25; In 30: 1.02 -1.47 0.70; In 28: -2.32 0.13 0.07; In 20: 1.06 0.38 -2.16; O 176: 0.56 1.06 2.21; O 110: -0.92 1.26 -2.01; O 170: -1.52 2.12 0.55; O 167: 1.62 1.96 -0.91; O 136: 2.08 -1.31 -1.26; O 95: 2.79 -0.22 1.19; In 8: 2.27 1.87 1.12; Ga 50: -0.93 2.09 2.30; In 5: -0.17 3.16 -0.96; O 73: 0.60 -1.66 2.81; Ga 40: -1.85 -2.41 -1.65; O 96: -2.77 -0.69 2.01; O 125: -3.20 -1.14 -1.30; O 166: 0.27 -1.12 -3.48; Ga 49: 0.91 -0.03 3.66; O 157: 1.40 -3.48 0.81", "nuclei": [{"nucleus": "¹⁷O of atom 125", "is": "the most changed O within 4 Å", "neighbours_(and_how_many_O_each_metal_has)": "Ga at 1.87 Å (5 O), Ga at 1.89 Å (5 O), In at 2.07 Å (5 O)", "from_the_defect_Å": 3.64, "in_the_perfect_film": "Ga at 1.84 Å (4 O), Ga at 1.84 Å (4 O), In at 2.08 Å (5 O)", "moved_from_there_Å": 0.68, "in_the_perfect_film_in_r²SCAN": {"C_Q_MHz": 5.55, "η": 0.45}, "C_Q_MHz": {"r²SCAN": 4.2, "LAK": 3.83, "HSE06": 4.41}, "η": {"r²SCAN": 0.34, "LAK": 0.34, "HSE06": 0.34}}, {"nucleus": "¹¹⁵In of atom 30", "is": "the most changed metal within 4 Å", "neighbours": "O at 2.05, 2.09, 2.16, 2.22 and 2.23 Å; nearest metal In at 3.29 Å", "from_the_defect_Å": 1.92, "in_the_perfect_film": "O at 2.00, 2.06, 2.16, 2.27, 2.32 and 2.40 Å; nearest metal Ga at 3.22 Å", "moved_from_there_Å": 0.15, "in_the_perfect_film_in_r²SCAN": {"C_Q_MHz": -382, "η": 0.4}, "C_Q_MHz": {"r²SCAN": 99, "LAK": 96, "HSE06": 105}, "η": {"r²SCAN": 0.77, "LAK": 0.78, "HSE06": 0.79}}], "other_atoms_within_4_Å": {"columns": "the atom (and its neighbours), its distance from the defect in Å, C_Q in MHz in the perfect film in r²SCAN, the same here in r²SCAN, LAK and HSE06, and η here in r²SCAN", "rows": ["O 163 (In2Ga, was In3Ga) 1.67 2.96 4.56 -4.23 4.87 0.94", "In 28 (5 O) 2.32 150 175 172 185 0.86", "In 20 (5 O, was 6 O) 2.44 -203 -182 -180 -191 0.77", "O 176 (InGa2) 2.51 5.91 4.00 3.63 4.26 0.15", "O 110 (In2Ga) 2.54 2.89 -3.47 -3.33 -3.60 0.74", "O 170 (In3Ga) 2.66 -2.02 1.42 1.32 1.50 0.40", "O 167 (In4) 2.71 2.72 2.77 2.51 2.97 0.45", "O 136 (In4) 2.76 -1.41 1.69 1.58 1.82 0.75", "O 95 (In4) 3.04 -1.97 1.53 1.49 1.58 0.68", "In 8 (6 O) 3.15 -162 -202 -200 -213 0.68", "Ga 50 (4 O) 3.25 -12.7 -14.7 -14.8 -15.5 0.32", "In 5 (7 O) 3.31 108 -118 -117 -124 0.51", "O 73 (InGa2) 3.32 3.96 4.51 4.18 4.71 0.41", "Ga 40 (5 O, was 4 O) 3.46 14.2 21.7 21.8 22.4 0.90", "O 96 (In3) 3.49 5.64 5.76 5.20 6.13 0.26", "O 166 (In3Ga) 3.66 2.35 3.31 3.08 3.48 0.37", "Ga 49 (4 O) 3.77 -9.4 8.6 8.8 9.0 0.97", "O 157 (In3, was In3Ga) 3.84 1.62 4.39 4.02 4.69 0.24"]}, "run_times": ["r²SCAN ground state, with core levels and field gradients, in VASP, 2 runs (179 to 180 atoms): 631 to 800 s each on 16 vCPUs (AMD EPYC, Intel Xeon).", "LAK ground state, with core levels and field gradients, in VASP (179 atoms): 901 s on 16 vCPUs (AMD EPYC).", "HSE06 ground state, with core levels and field gradients, in VASP (179 atoms): 3,285 s on 16 vCPUs (AMD EPYC)."]}